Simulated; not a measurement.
{"formula": "Ni3In", "space_group": "P6_3/mmc", "property": "magnetic moments under pressure", "method": {"name": "r²SCAN, from cells of slightly less and more volume with the shape and atoms relaxed, at 0 K", "program": "dft", "known_error": "In our tests of r²SCAN on three strongly magnetic metals, the net moment's fall with pressure was within 12% of the measured one in two of them, but three times too small in YFe₂, and in 29 crystals whose d ln m/d ln V was 1 or more, another meta-GGA found no magnetic order in half, and typically differed by a factor of two in the rest."}, "caution": "The crystal's structure or ground state is in some doubt; see the notes after the results.", "structure": {"cell": {"a": 5.298, "c": 4.176}, "sites": [["Ni", "6h", 0.844, 0.688, 0.25], ["In", "2c", "1/3", "2/3", 0.25]], "relaxed_in": "r²SCAN", "starting_structure": "a calculated one from the Materials Project"}, "values": {"log_moment_slope_with_log_volume": 1.89, "hydrostatic_bulk_modulus_GPa": 166}, "ground_state": {"method": "r²SCAN", "program": "dft", "energy_above_hull_meV_per_atom": 51, "magnetic_order": "antiferromagnetic"}, "notes_on_the_results": {"notes": ["With 2% less and more volume (steps of 0.02 in ln V), and the shape and atoms relaxed, in the same magnetic order, the pressure changes by +3.49 and −3.14 GPa, which is a bulk modulus of 166 GPa. Each 1% of volume changes a by 0.36% and c by 0.28%.", "The integral of the spin density's size, which is 0.35 μB per atom, changes by −3.78% when squeezed and by +3.77% when stretched, so d ln m/d ln V is 1.89.", "The remaining notes are on the crystal's structure and ground state.", "DFT often gives a metal weak moments that the real one lacks, so this one's may not be real.", "In its magnetic order, a distortion strains the crystal by up to 0.3% and shifts atoms by up to 0.01 Å, which is averaged out in the structure that is given."]}, "run_times": {"this_property": ["r²SCAN relaxation in a fixed cell, 8 runs (16 atoms, 432 k-points, spin-polarised): from 62 s (3 steps) to 2.6 min (2 steps) on 16 vCPUs, summing to 17 min."]}}